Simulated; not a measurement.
{"fragment": "Al(N(CH3)2)3", "formula": "AlC6H18N3", "covered_by": "dmbd*, 3 in the cell, or 1.9 a nm²", "abbreviations": {"dmbd": "2,3-dimethylbutadiene, C6H10"}, "face": "RuAl(100)", "about": "Part of a network of reactions for the thermal atomic layer deposition of RuAl on itself. The slab was cut from the crystal at rev-vdW-DF2's lattice (a = 2.993 Å), and is 8.8 Å thick, with its lowest 57% of atoms held and Al outermost. In rev-vdW-DF2 it had the lowest surface energy of 8 endings of 5 low-index faces that aren't polar, each in its smallest cell, at chemical potentials midway between those of the film's equilibria with its two neighbouring solids. In rev-vdW-DF2's tests of this slab with Cl, CO and an adatom, a finer k-mesh than the energies' moved an energy of adsorption by up to 0.02 eV (0.9%), a wider cell (where the site was the same) by 0.02 eV (0.9%), and more held layers by 0.02 eV (1.2%), where the percentages are of those energies' mean size.", "method": "Plane-wave PAW DFT in our DFT code. rev-vdW-DF2 made the structures and vibrations, from starts that learned potentials proposed, and r²SCAN+rVV10, optB88-vdW and RPBE are single points on those structures. optB88-vdW is close kin to rev-vdW-DF2, so their agreement shows little. RPBE has no dispersion, so it binds large fragments too weakly, to the slab and to each other. A star marks what is adsorbed. Energies are electronic, with no zero-point energy unless they say so. PET-MAD ran with D3 dispersion. The slab is Al72Ru54, with its lowest 72 atoms held, in a cell of 1.61 nm² by 30 Å, with a dipole correction. Its k-mesh is 2×2 shifted for structures and 3×3 for energies, which are extrapolated from a Gaussian smearing of 0.2 eV. Each energy had a search for lower electronic states. rev-vdW-DF2's also tested for a magnet, and the other methods have spin only where it found one. In a bond or a structure the slab's atoms are marked (s) and the layer's (l), and z is from the slab's highest atom under the layer alone. Atoms count as bonded within 1.22 times the sum of their covalent radii plus 0.1 Å, and hollows of different stacking aren't told apart. Wavenumbers are with the slab held still, so by the reduced mass the stretch of a bond to one of its atoms is too low, by up to about half where that atom is much the lighter. The layer is held still too, so the stretch of a heavy atom's bond to one of its light atoms can be several times too low. The layer's copies are spectators, and whatever the equation names is added to them. Every structure has that same count, which stay whole on the slab but are arranged anew, and its energy is taken against the layer alone, as its own search arranged it, which needn't be the lowest way. What is added can squeeze the spectators into the rest of a small cell, which can cost more than on a wide face at this coverage. Only a metal atom that is added, bare or in a complex, may bond to spectators, and not if one of its ligands is their like. Any other bond to one counts as another species, and so as another step. Whether such a layer would form, or last at a process's temperature, isn't tested here.", "the_layer_alone_in_rev-vdW-DF2": {"copies_by_their_bonds": {"C to 1 Al (×3)": 2, "C to 1 Al (×2)": 1}}, "known_errors": ["Against 9 binding energies of H, O and small molecules on Ru, Rh and Ir, derived from measurements, the mean absolute error was 0.33 eV (29% of the mean size) in rev-vdW-DF2, 0.49 (43%) in r²SCAN+rVV10, 0.33 (29%) in optB88-vdW and 0.29 (25%) in RPBE. In rev-vdW-DF2, all of them were too strong. RPBE's error is mostly that of NH₃ and two alkanes, which it binds too weakly or not at all. In rev-vdW-DF2, 7 differences between them of over 0.2 eV (0.61 on average) were 25% off, and 100% had the right sign. So rev-vdW-DF2 missed our pass mark (0.2 eV and 25%, with differences under 50% off and 85% right in sign). Trends between faces are barely tested. No measured case had a halogen, a precursor or a large ligand, or was on Mo or a compound.", "In all 26 whole reactions that were checked against tabulated enthalpies (of metal halides, carbonyls and RuO₄), all four methods put the way from the gaseous precursor to the film too far uphill, by a mean 1.6 to 1.9 eV a molecule (47% to 57% of the mean size). Their spread doesn't show this error, and how it's shared among the steps is unknown.", "That check is of clean faces. Among spectators only two values were checked, water's binding among O on Ru and CO's barrier to burning among O on Rh (with 0.44 of a layer, against the measured 0.5), and the mean absolute error was 0.18 eV (20% of the mean size) in rev-vdW-DF2, 0.33 (37%) in r²SCAN+rVV10, 0.18 (21%) in optB88-vdW and 0.27 (30%) in RPBE. These are too few for a pass.", "A lower arrangement may exist. A fragment that is no step's reactant has seldom had such a start.", "Of 161 random states and tops on covered faces, a search twice as long from another seed found one lower by over 0.1 eV for 29 (18%), by 1.12 eV at most, and only a higher one for 25. It found one for 1 of the 2 that had none.", "In 14 random cases with no spin in the narrower cells, VASP's r²SCAN+rVV10 gave the saddles' heights over their two ends within 0.008 eV of this program's on average (1.0% of their mean size), and 0.04 eV at worst."], "search": "The learned potential PET-MAD relaxed 56 starts, and then 32 changes to the lowest. The starts brought the free molecule down onto the layer or into a hole in it, or took its poses from the clean face, so a lower form may lie behind a barrier. Another learned potential relaxed the lowest again. DFT relaxed 5 of the proposed structures.", "reaction": "Al(N(CH3)2)3(g) → Al(N(CH3)2)3*", "its_energy_eV": {"covered": {"rev-vdW-DF2": -0.71, "r²SCAN+rVV10": -0.76, "optB88-vdW": -0.96, "RPBE": 0.42, "range": "1.38 eV, 194% of their mean size (0.25 eV without RPBE)", "signs": "differ, but only by RPBE's"}, "clean": {"rev-vdW-DF2": -2.96, "r²SCAN+rVV10": -3.12, "optB88-vdW": -3.05, "RPBE": -1.15}}, "rise_from_the_clean_face_eV": {"rev-vdW-DF2": 2.25, "r²SCAN+rVV10": 2.36, "optB88-vdW": 2.1, "RPBE": 1.57, "range": "0.79 eV, 38% of their mean size (0.26 eV without RPBE)", "signs": "agree"}, "entrance": "PET-MAD pressed the molecule through the layer onto the slab and lifted it off in several ways, and DFT relaxed only the highest point of the lowest one or two, with the height of its centre held and springs that keep its bonds from stretching far, which can raise it. A point whose layer then moved by over 0.8 Å is passed over, so the easiest way in may be lower. It lay 5.3 Å from the slab, and at -0.21 eV against the free molecule in rev-vdW-DF2. So no clear barrier over the gas was seen, but the potential may hide one further in. The layer moved by up to 0.4 Å in that relaxation, so a point further in may lie higher.", "in_rev-vdW-DF2": {"bonded": "it lies clear of the slab", "bonded_on_the_clean_face": "Al to 4 Al and 1 Ru; N to 1 Al (×2)", "bonds_to_the_slab_Å": "none, and the nearest contact is 3.02 Å", "own_bonds_Å": {"Al1–N6": 1.79, "C2–N6": 1.45, "N6–C7": 1.45, "Al1–N15": 1.79, "C11–N15": 1.45, "N15–C16": 1.45, "Al1–N24": 1.79, "C20–N24": 1.45, "N24–C25": 1.45}, "bader_charge_e": -0.02, "bader_charges_e": {"Al1": 2.39, "C2": 0.36, "N6": -1.42, "C7": 0.36, "C11": 0.36, "N15": -1.42, "C16": 0.35, "C20": 0.36, "N24": -1.42, "C25": 0.36}, "work_function_eV": {"the_layer_alone": 3.53, "with_it": 3.54}, "wavenumbers_cm-1": "30 39 44 48 49 61 81 90 111 112 128 136 173 182 189 240 245 250 255 262 265 292 293 309 313 389 391 526 684 686 984 987 990 1057 1059 1061 1082 1084 1086 1128 1129 1131 1157 1164 1167 1257 1267 1269 1391 1396 1399 1413 1416 1419 1421 1421 1423 1429 1434 1437 1443 1452 1454 1465 1472 1473 2786 2824 2841 2842 2850 2853 2861 2862 2870 2871 2879 2882 2983 2984 2989 3003 3008 3010", "to_the_nearest_spectators_Å": ["H26–H(l) 2.21", "H18–H(l) 2.28", "Al1–H(l) 2.76"], "structure_Å": "Al1 0.00 0.00 5.26; C2 -2.79 -0.50 5.78; H3 -2.65 -1.14 4.90; H4 -3.12 -1.14 6.62; H5 -3.63 0.19 5.55; N6 -1.57 0.22 6.09; C7 -1.76 1.12 7.22; H8 -2.51 1.91 7.00; H9 -0.82 1.62 7.48; H10 -2.11 0.58 8.12; C11 -0.31 -2.81 4.63; H12 0.42 -3.61 4.89; H13 -0.85 -3.16 3.73; H14 -1.03 -2.75 5.46; N15 0.35 -1.54 4.41; C16 1.37 -1.64 3.39; H17 0.95 -1.98 2.42; H18 2.16 -2.36 3.66; H19 1.85 -0.66 3.21; C20 2.69 1.00 5.48; H21 2.89 -0.08 5.43; H22 3.23 1.49 4.65; H23 3.13 1.37 6.43; N24 1.26 1.26 5.43; C25 0.96 2.68 5.53; H26 1.47 3.26 4.74; H27 -0.12 2.86 5.42; H28 1.28 3.10 6.50; H(l) 2.17 2.91 2.67; H(l) 3.85 -3.40 2.53; H(l) -0.45 0.31 2.55"}, "notes": ["Al(N(CH3)2)3* is bound differently on the clean face (Al to 4 Al and 1 Ru; N to 1 Al (×2)), so the two faces' values are of unlike states."], "run_times": ["a search for a fragment's layers with the learned potential PET-MAD (270 atoms): 7,916 s on 16 vCPUs (AMD EPYC).", "anneals by molecular dynamics, and relaxations with a learned potential, and not DFT (174 atoms): 69 s on one shared H100.", "relaxations with a learned potential, and not DFT, 2 runs (174 to 202 atoms): 1 to 2 s each on one shared H100.", "rev-vdW-DF2 relaxation of a slab in our DFT code, 9 runs (174 to 202 atoms): 224 to 465 s each on 16 vCPUs (AMD EPYC).", "rev-vdW-DF2 single point on a slab in our DFT code, with a search for lower electronic states, 4 runs (174 atoms): 79 to 664 s each on 16 vCPUs (AMD EPYC, Intel Xeon).", "a search for a fragment's poses with the learned potential PET-MAD (154 atoms): 1,726 s on 16 vCPUs (AMD EPYC).", "a search for a fragment's poses among spectators with the learned potential PET-MAD (202 atoms): 1,864 s on 16 vCPUs (AMD EPYC).", "r²SCAN+rVV10 single point on a slab in our DFT code, with a search for lower electronic states, 2 runs (174 atoms): 372 to 1,248 s each on 16 vCPUs (AMD EPYC, Intel Xeon).", "optB88-vdW single point on a slab in our DFT code, with a search for lower electronic states, 2 runs (174 atoms): 303 to 307 s each on 16 vCPUs (Intel Xeon).", "RPBE single point on a slab in our DFT code, with a search for lower electronic states, 2 runs (174 atoms): 136 to 162 s each on 16 vCPUs (Intel Xeon).", "rev-vdW-DF2 single point on a slab in our DFT code, with a search for lower electronic states, 3 runs (174 to 202 atoms): 217 to 238 s each on 32 vCPUs (AMD EPYC).", "rev-vdW-DF2 force constants of an adsorbate by finite differences in our DFT code, 5 runs (202 atoms): 1,198 to 3,819 s each on 16 vCPUs (AMD EPYC, Intel Xeon).", "r²SCAN+rVV10 single point on a slab in our DFT code, with a search for lower electronic states, 2 runs (202 atoms): 201 to 244 s each on 32 vCPUs (AMD EPYC).", "optB88-vdW single point on a slab in our DFT code, with a search for lower electronic states, 2 runs (202 atoms): 67 to 85 s each on 32 vCPUs (AMD EPYC).", "RPBE single point on a slab in our DFT code, with a search for lower electronic states, 2 runs (202 atoms): 44 to 74 s each on 32 vCPUs (AMD EPYC).", "rev-vdW-DF2 relaxation with a molecule's height held in our DFT code, with the learned potential PET-MAD choosing the steps, 2 runs (202 atoms): 204 to 255 s each on 16 vCPUs (AMD EPYC).", "a run of our DFT code that needed more memory (174 atoms): 248 s on 16 vCPUs (AMD EPYC)."]}